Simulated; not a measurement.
{"material": "amorphous SiO₂/largely crystalline HfO₂ with an oxide layer of 50% Be and 50% Ge", "family": "dipole layers between amorphous silica and largely crystalline hafnia", "design": {"dopant": "Be", "codopant": "Ge", "share": 50}, "added_cations_1e14_per_cm2": {"Be": 3.63, "Ge": 3.63}, "method": "Learned potentials made this structure. NEP89 quenched the two films, and PET-MAD relaxed them, and then, with every mass set to 25 u, melted the middle of the stack at 5000 K, held it at 3200 K for 4.5 ps, cooled it to 1400 K in 9 ps and then to 100 K, and relaxed it. r²SCAN at 500 eV (PAW, Γ point, dipole correction) then relaxed it for up to 12 steps, towards 0.12 eV/Å. Atoms tagged 0 stayed where the potentials put them, and those tagged 2 moved as one body. The undoped stacks' and crystalline oxides' values were calculated beforehand in the DFT code, with the same PAW files. A threshold shift is the vacuum step of a blank, which is the same stack with a layer of HfO₂, less this stack's.", "check_against_measurements": "This method missed its check: for six elements, differences between mean shifts were 0.32 V off, where 0.25 was allowed and predicting no change gives 0.44. That supports a large change's direction, and not its size. The other quantities are unchecked. No measured shift was compared for Be. No measured shift was compared for Ge.", "limits": "There is no silicon channel, gate metal or fixed charge, and the layer was put at the interface by hand. The potentials have no explicit long-range electrostatics. PET-MAD's energies favour large dipoles more than r²SCAN's do, so it probably exaggerates differences between layers. The slab's free faces can set its gap. The melt's height is fixed by an assumed volume for each oxide, which the added thickness mostly repeats.", "note": "This is one small glass. Its step scatters from glass to glass by 0.6 to 1.2 V, depending on the layer, so only the mean of many is a prediction. A state's shares are as the DFT code divides it among the atoms, and another division would give other shares.", "zero_of_the_shifts": "The blank only adds HfO₂ to HfO₂, which should shift nothing, yet its vacuum step lies 0.26 ± 0.05 V from that of the stack with no layer, for an unknown cause. So the zero of these shifts is unsure by about that much, and those from the blank were mostly more negative than the measured ones.", "threshold_shift_of_all_cells_V": {"mean": 0.158, "standard_error": 0.072, "cells": 126, "mean_from_the_stack_with_no_layer": 0.423}, "r2SCAN": {"vacuum_step_hafnia_less_silica_eV": -1.74, "slab_gap_eV": 4.44, "highest_filled_state_shares": {"O": 0.95, "Si": 0.0, "Hf": 0.05, "Be": 0.0, "Ge": 0.0}, "lowest_empty_state_shares": {"O": 0.5, "Si": 0.02, "Hf": 0.29, "Be": 0.02, "Ge": 0.18}, "threshold_shift_V": -0.263, "largest_force_left_eV_per_angstrom": 0.073, "dopants": {"Be": {"effective_coordination_number": 3.15, "oxygen_bond_angstrom": 1.566, "share_of_its_oxygens_on_Si": 0.38, "share_of_its_oxygens_on_Hf": 0.69}, "Ge": {"effective_coordination_number": 4.28, "oxygen_bond_angstrom": 1.783, "share_of_its_oxygens_on_Si": 0.44, "share_of_its_oxygens_on_Hf": 0.5}}, "Si_O_Si_bridges": 41, "oxygens_on_one_Si": 14, "O_O_bonds": 0}, "structure_from_the_learned_potentials": {"cell_angstrom": [10.5, 10.5, 29.0], "elements": "O O Si O Si Si Si O O O O Si O O O O O O O Si O Si O Si O Si Si O O Si O Si O O O O O Si O O Si O Si Si O O Si O O O O Si Si O O O Si O Si O O O O O O O O Si O Si Si O Hf O O Hf O Hf O O Hf O Hf O O O O O Hf Hf O O Hf O O O O Hf O O Hf O O O O O O O Hf Hf O O O O Hf O Hf O Hf Hf O O Hf Hf Hf O O Hf O O Hf O Hf O O O O Hf O Hf O O O O O Be O O Be O O O O Ge Be Ge Ge O Ge O Be O O O", "tags": "01110001101101101001010101101101101111000100010111111011000110001001110122111111122221211221121121211211112212212122222112221121222221112211212111111111111111111111", "positions_angstrom": [[1.367, 3.552, 9.213], [1.244, 5.405, 11.021], [6.896, 4.859, 9.737], [7.272, 1.033, 11.183], [2.68, 0.043, 7.418], [1.785, 3.06, 7.717], [7.221, 2.867, 6.102], [8.395, 1.548, 19.954], [8.912, 9.393, 11.212], [1.906, 1.447, 7.65], [6.22, 9.175, 11.558], [4.767, 8.624, 12.109], [5.672, 4.278, 8.805], [3.679, 1.791, 17.76], [6.705, 1.288, 18.193], [3.459, 10.0, 8.764], [0.567, 1.707, 13.796], [0.466, 3.497, 6.792], [2.461, 7.602, 8.744], [4.091, 3.696, 12.692], [6.526, 1.433, 5.701], [8.8, 6.246, 13.439], [8.234, 2.994, 7.454], [7.429, 9.961, 10.788], [9.153, 5.465, 6.724], [2.554, 7.61, 16.428], [7.968, 2.43, 11.603], [6.089, 9.77, 6.935], [9.557, 2.208, 11.526], [4.858, 1.383, 14.3], [8.081, 5.749, 9.043], [0.048, 9.333, 11.048], [1.514, 2.698, 11.65], [5.876, 3.805, 6.315], [2.68, 10.018, 18.207], [0.799, 8.052, 11.695], [7.729, 2.805, 13.188], [1.901, 3.949, 10.719], [10.291, 7.312, 8.037], [7.688, 7.738, 7.512], [4.943, 3.433, 7.626], [7.237, 6.276, 13.259], [8.811, 6.591, 7.845], [9.366, 3.856, 6.572], [3.839, 0.305, 6.27], [3.752, 8.451, 10.87], [5.399, 0.698, 6.667], [3.479, 4.026, 11.192], [1.036, 4.001, 15.751], [4.924, 7.124, 12.704], [6.487, 8.08, 15.51], [0.596, 6.488, 12.034], [5.964, 5.968, 12.332], [5.242, 8.067, 8.725], [6.249, 5.949, 10.751], [1.011, 6.22, 13.547], [3.756, 8.474, 9.296], [8.5, 3.417, 5.182], [6.584, 8.789, 8.102], [5.488, 4.507, 12.77], [9.459, 6.341, 11.979], [1.533, 9.385, 7.122], [3.312, 3.668, 7.415], [7.314, 9.8, 9.151], [3.989, 9.489, 13.178], [0.505, 9.265, 9.514], [5.182, 1.82, 7.857], [0.424, 1.673, 12.198], [7.509, 3.632, 10.626], [8.401, 3.494, 14.484], [1.046, 8.33, 8.3], [0.674, 0.148, 11.743], [8.377, 9.626, 22.283], [4.879, 0.562, 23.81], [1.454, 6.803, 19.611], [8.246, 7.734, 16.404], [9.31, 8.581, 17.938], [3.191, 2.901, 19.604], [8.486, 9.245, 20.198], [4.87, 1.721, 20.027], [8.365, 10.487, 18.465], [10.124, 5.494, 22.002], [1.373, 4.375, 22.287], [3.127, 0.238, 21.999], [3.125, 5.485, 21.992], [9.338, 4.785, 14.066], [10.127, 0.243, 21.991], [3.395, 0.781, 14.866], [8.441, 5.046, 18.364], [6.627, 6.961, 23.384], [1.375, 0.56, 23.812], [2.999, 4.736, 18.525], [3.098, 8.242, 19.601], [1.372, 3.002, 23.761], [6.513, 3.965, 17.928], [2.692, 9.067, 15.676], [4.872, 3.004, 23.765], [4.834, 5.584, 18.401], [3.125, 2.96, 21.805], [10.312, 0.538, 18.669], [6.68, 2.691, 19.738], [8.374, 5.814, 23.818], [1.328, 9.349, 20.118], [9.823, 3.614, 18.244], [8.728, 6.617, 19.711], [7.956, 9.994, 16.372], [10.126, 8.217, 21.804], [6.626, 8.215, 21.8], [6.886, 7.752, 19.728], [10.127, 6.964, 23.389], [4.876, 5.812, 23.806], [1.689, 1.578, 19.756], [10.127, 2.967, 21.804], [8.103, 4.15, 20.172], [3.127, 6.959, 23.38], [3.126, 8.211, 21.796], [10.128, 1.71, 23.385], [6.628, 0.242, 21.993], [6.627, 1.708, 23.389], [10.266, 2.405, 19.714], [4.879, 10.175, 16.664], [8.377, 0.56, 23.811], [1.376, 9.625, 22.283], [3.126, 1.708, 23.389], [10.217, 7.984, 19.661], [5.001, 4.244, 20.026], [8.376, 8.256, 23.757], [0.507, 5.884, 15.432], [4.875, 8.253, 23.754], [8.378, 3.002, 23.759], [4.876, 4.37, 22.286], [6.627, 5.49, 21.995], [8.376, 4.377, 22.289], [5.334, 2.322, 15.534], [1.002, 7.357, 16.794], [4.68, 4.958, 16.301], [1.378, 8.254, 23.755], [4.878, 9.624, 22.283], [4.572, 9.52, 20.163], [5.015, 0.249, 18.617], [1.378, 5.813, 23.813], [9.274, 5.96, 16.781], [6.621, 2.963, 21.808], [6.573, 9.268, 18.555], [3.28, 4.152, 13.986], [1.803, 5.308, 19.356], [2.717, 6.329, 15.443], [9.241, 7.288, 14.626], [1.344, 0.169, 19.099], [6.049, 0.271, 14.248], [6.85, 6.556, 17.968], [1.339, 4.085, 20.179], [9.217, 2.507, 15.469], [6.319, 9.803, 15.692], [3.533, 5.073, 15.152], [0.498, 2.388, 15.402], [5.924, 3.75, 16.224], [4.922, 6.993, 19.816], [2.89, 0.537, 16.655], [4.557, 2.121, 12.903], [3.229, 9.733, 14.395], [3.566, 7.398, 17.722], [7.294, 4.286, 15.363], [1.248, 1.204, 16.445]]}, "structure_after_r2SCAN": {"cell_angstrom": [10.5, 10.5, 29.0], "elements": "O O Si O Si Si Si O O O O Si O O O O O O O Si O Si O Si O Si Si O O Si O Si O O O O O Si O O Si O Si Si O O Si O O O O Si Si O O O Si O Si O O O O O O O O Si O Si Si O Hf O O Hf O Hf O O Hf O Hf O O O O O Hf Hf O O Hf O O O O Hf O O Hf O O O O O O O Hf Hf O O O O Hf O Hf O Hf Hf O O Hf Hf Hf O O Hf O O Hf O Hf O O O O Hf O Hf O O O O O Be O O Be O O O O Ge Be Ge Ge O Ge O Be O O O", "tags": "01110001101101101001010101101101101111000100010111111011000110001001110122111111122221211221121121211211112212212122222112221121222221112211212111111111111111111111", "positions_angstrom": [[1.367, 3.552, 9.213], [1.065, 5.334, 11.073], [6.915, 4.823, 9.731], [7.153, 0.977, 11.18], [2.68, 0.043, 7.418], [1.785, 3.06, 7.717], [7.221, 2.867, 6.102], [8.045, 1.362, 19.984], [8.866, 9.378, 11.204], [1.906, 1.447, 7.65], [6.193, 9.087, 11.59], [4.724, 8.538, 12.122], [5.672, 4.278, 8.805], [3.345, 1.596, 17.78], [6.359, 1.12, 18.212], [3.459, 10.0, 8.764], [0.51, 1.659, 13.803], [0.466, 3.497, 6.792], [2.461, 7.602, 8.744], [3.941, 3.645, 12.68], [6.526, 1.433, 5.701], [8.625, 6.136, 13.488], [8.234, 2.994, 7.454], [7.37, 9.913, 10.796], [9.153, 5.465, 6.724], [2.273, 7.523, 16.442], [7.884, 2.356, 11.588], [6.089, 9.77, 6.935], [9.461, 2.076, 11.568], [4.578, 1.311, 14.31], [8.081, 5.749, 9.043], [-0.004, 9.292, 11.04], [1.402, 2.648, 11.635], [5.876, 3.805, 6.315], [2.341, 9.818, 18.208], [0.65, 7.962, 11.689], [7.568, 2.742, 13.151], [1.79, 3.92, 10.739], [10.291, 7.312, 8.037], [7.688, 7.738, 7.512], [4.943, 3.433, 7.626], [7.06, 6.13, 13.353], [8.811, 6.591, 7.845], [9.366, 3.856, 6.572], [3.839, 0.305, 6.27], [3.719, 8.482, 10.868], [5.399, 0.698, 6.667], [3.359, 4.014, 11.185], [0.815, 3.882, 15.798], [4.807, 7.0, 12.624], [6.209, 7.984, 15.466], [0.4, 6.417, 12.071], [5.863, 5.844, 12.322], [5.242, 8.067, 8.725], [6.276, 5.881, 10.776], [0.757, 6.154, 13.601], [3.756, 8.474, 9.296], [8.5, 3.417, 5.182], [6.584, 8.789, 8.102], [5.381, 4.373, 12.712], [9.261, 6.274, 12.02], [1.533, 9.385, 7.122], [3.312, 3.668, 7.415], [7.314, 9.8, 9.151], [3.949, 9.323, 13.257], [0.505, 9.265, 9.514], [5.182, 1.82, 7.857], [0.355, 1.597, 12.213], [7.522, 3.567, 10.581], [8.212, 3.359, 14.488], [1.046, 8.33, 8.3], [0.647, 0.075, 11.772], [8.012, 9.42, 22.289], [4.514, 0.356, 23.816], [1.104, 6.607, 19.604], [7.926, 7.578, 16.433], [8.956, 8.399, 17.975], [2.844, 2.696, 19.586], [8.128, 9.054, 20.213], [4.518, 1.526, 20.047], [8.028, 10.319, 18.487], [9.76, 5.288, 22.007], [1.008, 4.169, 22.293], [2.762, 0.032, 22.004], [2.76, 5.28, 21.998], [9.147, 4.669, 14.121], [9.762, 0.038, 21.996], [3.142, 0.639, 14.833], [8.11, 4.872, 18.37], [6.262, 6.756, 23.389], [1.01, 0.354, 23.817], [2.663, 4.566, 18.517], [2.738, 8.074, 19.604], [1.007, 2.797, 23.767], [6.178, 3.806, 17.938], [2.433, 8.969, 15.66], [4.507, 2.798, 23.771], [4.494, 5.411, 18.411], [2.76, 2.754, 21.811], [9.966, 0.361, 18.667], [6.329, 2.513, 19.745], [8.009, 5.608, 23.823], [0.962, 9.168, 20.119], [9.448, 3.401, 18.235], [8.381, 6.426, 19.745], [7.649, 9.857, 16.414], [9.76, 8.011, 21.81], [6.261, 8.009, 21.806], [6.542, 7.581, 19.726], [9.762, 6.758, 23.395], [4.511, 5.607, 23.812], [1.342, 1.386, 19.756], [9.762, 2.762, 21.809], [7.756, 3.964, 20.175], [2.762, 6.753, 23.386], [2.761, 8.006, 21.802], [9.763, 1.505, 23.391], [6.263, 0.037, 21.999], [6.262, 1.503, 23.394], [9.91, 2.218, 19.718], [4.577, 10.039, 16.66], [8.012, 0.355, 23.817], [1.011, 9.42, 22.288], [2.762, 1.503, 23.395], [9.868, 7.779, 19.681], [4.65, 4.044, 20.026], [8.011, 8.05, 23.762], [0.253, 5.772, 15.488], [4.51, 8.048, 23.76], [8.013, 2.796, 23.764], [4.511, 4.165, 22.292], [6.262, 5.284, 22.001], [8.012, 4.172, 22.294], [4.914, 2.278, 15.57], [0.721, 7.29, 16.81], [4.461, 4.917, 16.279], [1.013, 8.048, 23.761], [4.512, 9.419, 22.288], [4.228, 9.318, 20.172], [4.68, 0.069, 18.636], [1.013, 5.607, 23.818], [9.013, 5.812, 16.844], [6.256, 2.758, 21.813], [6.225, 9.097, 18.562], [3.13, 4.17, 13.942], [1.457, 5.116, 19.346], [2.451, 6.245, 15.469], [9.021, 7.159, 14.702], [0.995, -0.017, 19.087], [5.85, 0.287, 14.314], [6.549, 6.403, 17.954], [0.979, 3.898, 20.17], [9.032, 2.329, 15.414], [6.034, 9.704, 15.687], [3.333, 5.056, 15.132], [0.309, 2.264, 15.418], [5.651, 3.651, 16.218], [4.596, 6.799, 19.823], [2.611, 0.321, 16.632], [4.308, 2.051, 12.909], [3.047, 9.6, 14.372], [3.266, 7.274, 17.74], [7.093, 4.077, 15.416], [0.982, 1.021, 16.439]]}, "run_times": ["melt and quench of 2 cells with the learned potential PET-MAD, 64 runs (164 atoms): 3,076 to 6,267 s each on 4 vCPUs (AMD EPYC).", "r²SCAN relaxation, 128 runs (164 atoms): 103 to 547 s each on 16 vCPUs (AMD EPYC, Intel Xeon).", "HSE06 single point, 4 runs (164 atoms): 415 to 1,285 s each on 16 vCPUs (AMD EPYC, Intel Xeon)."]}